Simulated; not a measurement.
{"formula": "Ti17O24N6", "space_group": "C2", "property": "band gap", "method": {"name": "HSE06, without phonons or spin–orbit coupling", "program": "dft", "known_error": "In our tests on seven magnetic oxides of Ti or V, HSE06's gap was 0.9 to 2.2 eV wider than the measured one."}, "notes": ["HSE06 can hold up moments and open a false gap in a compound that is really a metal, as many with one d electron or a mixed valence are.", "The remaining notes are on the crystal's structure and ground state.", "r²SCAN+U can choose the wrong magnetic order, or give one to a crystal that really has none.", "A U can give moments to a compound with one d electron that really has none, as it does the metal SrVO₃, and VO₂, whose ions really pair."], "values": {"band_gap_eV": 1.11, "gap_type": null, "least_direct_gap_eV": null, "sizes_of_the_largest_moments_within_atomic_spheres_μB": {"Ti": 0.48}}, "structure": {"cell": {"a": 11.384, "b": 9.628, "c": 10.673, "beta": 110.83}, "sites": [["Ti", "2a", 0, 0, 0], ["Ti", "4c", 0.0588, 0.3331, 0.1768], ["Ti", "4c", 0.061, 0.5606, 0.6829], ["Ti", "4c", 0.1023, 0.8312, 0.8084], ["Ti", "4c", 0.1055, 0.0512, 0.3275], ["Ti", "4c", 0.1635, 0.3877, 0.4999], ["Ti", "4c", 0.1694, 0.4958, 0.0019], ["Ti", "4c", 0.2201, 0.052, 0.6736], ["Ti", "4c", 0.2251, 0.8314, 0.1761], ["O", "4c", 0.0511, 0.1448, 0.1317], ["O", "4c", 0.0434, 0.7372, 0.6406], ["O", "4c", 0.0634, 0.8836, 0.1901], ["O", "4c", 0.0666, 0.0167, 0.6994], ["O", "4c", 0.1013, 0.5003, 0.3104], ["O", "4c", 0.1077, 0.3745, 0.8194], ["O", "4c", 0.12, 0.2407, 0.3678], ["O", "4c", 0.1249, 0.6449, 0.8698], ["O", "4c", 0.2044, 0.6454, 0.134], ["O", "4c", 0.2098, 0.2411, 0.6315], ["O", "4c", 0.2269, 0.5018, 0.6877], ["O", "4c", 0.2311, 0.3799, 0.1895], ["N", "2a", 0, 0.4168, 0], ["N", "2b", 0, 0.4633, 0.5], ["N", "4c", 0.1601, 0.9207, 0.9992], ["N", "4c", 0.1834, 0.9732, 0.5005]], "relaxed_in": "r²SCAN+U (U = 1.4 eV on Ti)", "starting_structure": "a calculated one from the Materials Project"}, "ground_state": {"method": "r²SCAN+U", "program": "dft", "energy_above_hull_meV_per_atom": 29, "band_gap_eV": 0.58, "magnetic_order": "antiferromagnetic"}, "notes_on_the_results": {"notes": ["Whether the gap is direct is left open, since the calculated cell, of 94 atoms, is nearly 6 copies of a smaller one, whose bands it folds together."]}, "run_times": {"this_property": ["HSE06 single point with band energies (94 atoms, 6 k-points, bands at 2 k-points, spin-polarised): 4.7 min on 32 vCPUs (AMD EPYC)."]}}